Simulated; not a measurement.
{"material": "amorphous SiO₂/largely crystalline HfO₂ with an oxide layer of Pm, at 3.6×10¹⁴ cations/cm²", "family": "thinner and thicker dipole layers between amorphous silica and largely crystalline hafnia", "design": {"dopant": "Pm", "codopant": null, "share": 50, "cations": 4}, "added_cations_1e14_per_cm2": {"Pm": 3.63}, "method": "Learned potentials made this structure. NEP89 quenched the two films, and PET-MAD relaxed them, and then, with every mass set to 25 u, melted the middle of the stack at 5000 K, held it at 3200 K for 4.5 ps, cooled it to 1400 K in 9 ps and then to 100 K, and relaxed it. r²SCAN in our DFT code at 500 eV (PAW, Γ point, dipole correction) then relaxed it for up to 12 steps, towards 0.12 eV/Å. Atoms tagged 0 stayed where the potentials put them, and those tagged 2 moved as one body. The undoped stacks' and crystalline oxides' values were calculated beforehand in our DFT code, with the same PAW files. A threshold shift is the vacuum step of a blank, which is the same stack with a layer of HfO₂, less this stack's. The learned potential is poor for open 4f shells, so it melted La in place of Pm, and only the DFT relaxation tells the two apart. There Pm is trivalent, with its 4f electrons held in the core, so their levels are left out of the gap. The blank's layer has as many cations as this one. What HSE06 adds to the blank is taken from a blank with eight. No cell was tested for whether bonds still join the silica to the hafnia.", "check_against_measurements": "At this dose the method failed its check. With La, Al and Y, mean shifts from the blank were 0.165 V off, where predicting no shift gives 0.166, though the three came out in the measured order. From the stack with no layer, which wasn't the check's zero, they were 0.05 V off. The measured values were interpolated or scaled from other doses, and the other elements and quantities are unchecked at this one. No measured shift was compared for Pm.", "limits": "There is no silicon channel, gate metal or fixed charge, and the layer was put at the interface by hand. The potentials have no explicit long-range electrostatics. PET-MAD's energies favour large dipoles more than r²SCAN's do, so it probably exaggerates differences between layers. The slab's free faces can set its gap. The melt's height is fixed by an assumed volume for each oxide, which the added thickness mostly repeats.", "note": "This is one small glass. Its step scatters from glass to glass by 0.6 to 1.2 V, depending on the layer, so only the mean of many is a prediction. A state's shares are as our DFT code divides it among the atoms, and another division would give other shares.", "caution": "Some of these results are doubtful; see the notes after them.", "zero_of_the_shifts": "The blank only adds HfO₂ to HfO₂, which should shift nothing, yet its vacuum step lies 0.21 ± 0.05 V from that of the stack with no layer, for an unknown cause. So the zero of these shifts is unsure by about that much, and those from the blank were mostly more negative than the measured ones.", "threshold_shift_of_all_cells_V": {"mean": -0.421, "standard_error": 0.082, "cells": 128, "mean_from_the_stack_with_no_layer": -0.207}, "r2SCAN": {"vacuum_step_hafnia_less_silica_eV": -1.128, "slab_gap_eV": 4.267, "highest_filled_state_shares": {"O": 0.93, "Si": 0.01, "Hf": 0.03, "Pm": 0.03}, "lowest_empty_state_shares": {"O": 0.39, "Si": 0.0, "Hf": 0.61, "Pm": 0.0}, "threshold_shift_V": -0.122, "largest_force_left_eV_per_angstrom": 0.086, "dopants": {"Pm": {"effective_coordination_number": 5.7, "oxygen_bond_angstrom": 2.342, "share_of_its_oxygens_on_Si": 0.24, "share_of_its_oxygens_on_Hf": 0.81}}, "Si_O_Si_bridges": 45, "oxygens_on_one_Si": 6, "O_O_bonds": 0}, "structure_from_the_learned_potentials": {"cell_angstrom": [10.5, 10.5, 28.0], "elements": "O O Si O O O O O O Si Si Si Si O O Si O Si O O O Si Si O O Si O O Si O O O O Si O Si Si O O Si O O O O O O O O Si O O O Si O O O O Si Si Si Si O Si Si O O O O O Si O O Hf O O Hf O Hf Hf O O O Hf Hf O O Hf O Hf O Hf O O O Hf O Hf O O O O O Hf O O O O O O O O O O O O O O O O Hf O O Hf Hf O O O Hf O O Hf Hf O O O Hf O O Hf Hf O Hf Hf Hf Pm O O O Pm O O Pm Pm O", "tags": "1100100101001000111011101110101010011110011010010110010101100001001110102121212121212111222222121111122122221112111121111112112222112222122121221111111111", "positions_angstrom": [[1.224, 1.845, 13.179], [4.601, 8.592, 10.013], [0.344, 5.976, 6.283], [9.718, 9.804, 5.471], [2.788, 3.162, 11.624], [4.152, 6.838, 7.97], [7.251, 0.693, 5.356], [0.669, 4.456, 12.547], [0.529, 8.757, 7.59], [8.255, 9.344, 10.613], [0.458, 9.596, 8.962], [3.5, 6.407, 6.543], [4.82, 5.266, 12.06], [6.832, 5.11, 6.833], [0.654, 3.058, 8.014], [5.507, 4.121, 6.701], [7.783, 7.784, 10.779], [8.309, 6.275, 10.632], [7.89, 5.704, 9.182], [6.113, 8.684, 7.975], [2.626, 1.872, 9.372], [5.443, 3.465, 9.78], [0.008, 5.972, 12.49], [4.323, 5.068, 6.086], [1.209, 9.796, 12.778], [1.619, 8.576, 11.745], [3.879, 5.314, 13.352], [5.189, 3.599, 8.209], [1.036, 2.058, 9.197], [5.562, 2.706, 5.829], [4.657, 4.679, 10.536], [8.28, 10.356, 7.559], [7.094, 10.204, 9.837], [6.818, 10.139, 8.242], [4.544, 0.043, 5.439], [2.227, 0.522, 13.098], [3.396, 1.895, 10.787], [5.312, 9.144, 12.808], [9.535, 9.291, 9.646], [5.759, 1.071, 5.992], [3.595, 9.379, 7.59], [5.347, 6.758, 11.758], [6.98, 3.369, 10.313], [9.48, 6.137, 7.212], [3.16, 0.631, 11.756], [8.721, 3.647, 7.563], [3.735, 7.748, 5.581], [1.45, 9.029, 10.175], [0.486, 8.895, 5.956], [0.453, 2.503, 10.672], [0.898, 7.307, 12.419], [1.92, 6.02, 6.76], [4.563, 8.34, 8.394], [8.578, 9.982, 12.027], [1.916, 9.595, 5.511], [4.921, 2.055, 10.395], [0.292, 7.362, 5.386], [4.679, 8.229, 11.613], [7.259, 3.768, 11.854], [8.717, 0.44, 6.087], [3.476, 9.358, 5.961], [0.119, 4.393, 5.804], [10.071, 3.192, 6.798], [1.223, 3.048, 12.035], [9.642, 1.796, 6.086], [0.574, 0.648, 8.586], [3.13, 8.162, 12.031], [5.217, 2.642, 17.776], [5.855, 4.069, 12.716], [8.234, 5.179, 7.7], [9.876, 6.081, 10.972], [5.866, 0.78, 7.589], [6.578, 5.931, 21.118], [8.288, 0.251, 16.895], [4.829, 7.045, 20.827], [6.618, 6.728, 16.883], [6.577, 4.558, 22.59], [4.616, 4.322, 18.531], [1.331, 3.268, 22.218], [6.596, 5.41, 18.742], [3.08, 4.558, 22.589], [6.571, 0.362, 18.907], [8.33, 8.518, 22.214], [3.137, 7.117, 17.138], [1.332, 9.773, 20.631], [4.864, 0.162, 16.741], [8.518, 4.467, 18.524], [9.461, 2.233, 15.359], [3.078, 5.931, 21.115], [3.079, 9.808, 22.59], [10.079, 0.685, 21.114], [10.079, 4.561, 22.59], [3.08, 2.118, 22.644], [6.58, 7.367, 22.643], [1.302, 9.664, 18.397], [1.331, 4.522, 20.634], [4.938, 9.642, 14.738], [8.021, 8.134, 16.62], [10.033, 0.494, 19.023], [3.066, 0.42, 18.949], [8.463, 5.552, 16.854], [8.328, 4.523, 20.635], [8.33, 3.267, 22.217], [6.325, 8.268, 18.451], [10.079, 2.119, 22.642], [3.078, 7.367, 22.64], [4.829, 1.796, 20.827], [10.079, 7.37, 22.642], [10.078, 5.717, 19.059], [9.726, 6.072, 13.905], [3.385, 3.415, 15.379], [8.328, 9.772, 20.63], [6.525, 5.803, 15.106], [3.122, 5.851, 18.973], [4.626, 5.501, 16.835], [1.526, 5.851, 16.853], [8.329, 7.047, 20.826], [1.7, 8.474, 16.63], [7.96, 2.713, 17.755], [6.549, 1.514, 16.764], [0.992, 0.567, 16.931], [4.751, 8.03, 16.035], [9.792, 1.622, 17.273], [6.579, 0.682, 21.117], [10.401, 3.416, 17.977], [2.807, 3.373, 18.411], [10.078, 9.811, 22.583], [1.33, 8.518, 22.214], [4.829, 9.769, 20.633], [1.331, 1.799, 20.827], [8.173, 9.378, 18.381], [1.34, 4.724, 18.506], [4.83, 4.52, 20.632], [6.58, 2.117, 22.643], [6.58, 9.808, 22.589], [4.83, 8.515, 22.216], [6.37, 2.987, 15.342], [8.329, 1.798, 20.826], [3.079, 0.682, 21.118], [4.923, 4.43, 14.885], [1.329, 7.047, 20.825], [4.827, 9.689, 18.564], [10.078, 5.933, 21.118], [4.83, 3.266, 22.216], [8.559, 0.706, 13.82], [6.532, 0.274, 14.866], [8.19, 2.835, 12.744], [10.063, 8.545, 18.289], [10.203, 7.329, 16.216], [7.728, 5.319, 11.815], [3.206, 0.243, 14.37], [8.395, 4.282, 14.793], [3.017, 1.738, 16.709], [3.21, 8.426, 18.616]]}, "structure_after_r2SCAN": {"cell_angstrom": [10.5, 10.5, 28.0], "elements": "O O Si O O O O O O Si Si Si Si O O Si O Si O O O Si Si O O Si O O Si O O O O Si O Si Si O O Si O O O O O O O O Si O O O Si O O O O Si Si Si Si O Si Si O O O O O Si O O Hf O O Hf O Hf Hf O O O Hf Hf O O Hf O Hf O Hf O O O Hf O Hf O O O O O Hf O O O O O O O O O O O O O O O O Hf O O Hf Hf O O O Hf O O Hf Hf O O O Hf O O Hf Hf O Hf Hf Hf Pm O O O Pm O O Pm Pm O", "tags": "1100100101001000111011101110101010011110011010010110010101100001001110102121212121212111222222121111122122221112111121111112112222112222122121221111111111", "positions_angstrom": [[0.979, 1.799, 13.08], [4.542, 8.706, 9.964], [0.344, 5.976, 6.283], [9.718, 9.804, 5.471], [2.625, 3.22, 11.655], [4.152, 6.838, 7.97], [7.251, 0.693, 5.356], [0.409, 4.44, 12.497], [0.529, 8.757, 7.59], [8.268, 9.425, 10.647], [0.458, 9.596, 8.962], [3.5, 6.407, 6.543], [4.664, 5.42, 11.851], [6.832, 5.11, 6.833], [0.654, 3.058, 8.014], [5.507, 4.121, 6.701], [7.749, 7.872, 10.789], [8.306, 6.387, 10.59], [7.886, 5.781, 9.157], [6.113, 8.684, 7.975], [2.61, 1.99, 9.353], [5.307, 3.532, 9.766], [0.06, 6.056, 12.356], [4.323, 5.068, 6.086], [1.079, 9.697, 12.664], [1.713, 8.552, 11.662], [3.704, 5.51, 13.105], [5.189, 3.599, 8.209], [1.013, 2.062, 9.186], [5.562, 2.706, 5.829], [4.442, 4.773, 10.373], [8.28, 10.356, 7.559], [7.107, 10.256, 9.83], [6.818, 10.139, 8.242], [4.544, 0.043, 5.439], [1.996, 0.502, 12.976], [3.289, 1.989, 10.812], [5.518, 9.29, 12.618], [9.554, 9.313, 9.681], [5.759, 1.071, 5.992], [3.595, 9.379, 7.59], [5.324, 6.853, 11.564], [6.874, 3.524, 10.171], [9.48, 6.137, 7.212], [2.958, 0.674, 11.664], [8.721, 3.647, 7.563], [3.735, 7.748, 5.581], [1.515, 8.99, 10.096], [0.486, 8.895, 5.956], [0.351, 2.506, 10.614], [1.266, 7.092, 12.171], [1.92, 6.02, 6.76], [4.563, 8.34, 8.394], [8.611, 10.073, 12.043], [1.916, 9.595, 5.511], [4.84, 2.168, 10.513], [0.292, 7.362, 5.386], [4.752, 8.368, 11.539], [7.145, 3.882, 11.7], [8.717, 0.44, 6.087], [3.476, 9.358, 5.961], [0.119, 4.393, 5.804], [10.071, 3.192, 6.798], [1.049, 3.054, 12.005], [9.642, 1.796, 6.086], [0.574, 0.648, 8.586], [3.249, 8.467, 12.122], [4.985, 2.871, 17.357], [5.726, 4.244, 12.489], [8.234, 5.179, 7.7], [9.884, 6.267, 10.877], [5.866, 0.78, 7.589], [6.364, 6.189, 20.629], [8.152, 0.515, 16.35], [4.616, 7.302, 20.338], [6.46, 6.975, 16.416], [6.363, 4.816, 22.101], [4.398, 4.563, 18.066], [1.117, 3.525, 21.729], [6.38, 5.647, 18.242], [2.866, 4.816, 22.1], [6.387, 0.609, 18.42], [8.116, 8.775, 21.725], [2.909, 7.336, 16.678], [1.118, 10.03, 20.143], [4.687, 0.382, 16.358], [8.316, 4.692, 18.067], [9.338, 2.619, 14.994], [2.864, 6.189, 20.627], [2.865, 10.066, 22.101], [9.866, 0.942, 20.625], [9.865, 4.818, 22.102], [2.866, 2.375, 22.156], [6.366, 7.625, 22.154], [1.108, 9.899, 17.924], [1.117, 4.78, 20.146], [4.806, 9.868, 14.427], [7.855, 8.38, 16.155], [9.792, 0.702, 18.542], [2.872, 0.641, 18.486], [8.318, 5.756, 16.384], [8.114, 4.78, 20.146], [8.116, 3.525, 21.729], [6.209, 8.511, 18.051], [9.866, 2.377, 22.153], [2.865, 7.625, 22.152], [4.616, 2.054, 20.339], [9.866, 7.628, 22.153], [9.872, 6.002, 18.557], [9.748, 6.379, 13.717], [3.407, 3.308, 14.832], [8.114, 10.03, 20.141], [6.383, 6.069, 14.669], [2.905, 6.096, 18.493], [4.388, 5.699, 16.36], [1.325, 6.04, 16.371], [8.115, 7.304, 20.338], [1.464, 8.672, 16.191], [7.785, 2.892, 17.44], [6.367, 1.787, 16.396], [0.844, 0.844, 16.502], [4.622, 8.262, 15.726], [9.633, 1.905, 16.834], [6.365, 0.939, 20.629], [10.177, 3.651, 17.639], [2.587, 3.621, 17.86], [9.865, 10.068, 22.095], [1.117, 8.775, 21.725], [4.615, 10.027, 20.144], [1.117, 2.057, 20.338], [8.023, 9.658, 17.904], [1.126, 4.957, 18.038], [4.616, 4.778, 20.144], [6.366, 2.375, 22.155], [6.366, 10.066, 22.1], [4.616, 8.773, 21.728], [6.38, 3.338, 15.065], [8.115, 2.056, 20.338], [2.865, 0.939, 20.63], [4.79, 4.578, 14.581], [1.115, 7.305, 20.337], [4.664, 9.84, 18.107], [9.865, 6.19, 20.63], [4.616, 3.524, 21.727], [8.34, 0.953, 13.693], [6.269, 0.673, 14.494], [8.007, 2.9, 12.573], [9.872, 8.778, 17.863], [9.997, 7.464, 15.925], [7.79, 5.37, 11.775], [3.004, 0.293, 14.225], [8.264, 4.595, 14.366], [2.889, 1.886, 16.375], [3.003, 8.645, 18.157]]}, "notes_on_the_results": {"known_limit": "Where our DFT code holds a lanthanide's 4f shell in the core, it uses pslibrary's PAW files with an added f projector. That projector was set by agreement with VASP, so a repeat in VASP isn't wholly independent. "}, "run_times": ["melt and quench of 2 cells with the learned potential PET-MAD, 64 runs (154 atoms): 2,827 to 5,290 s each on 4 vCPUs (AMD EPYC).", "r²SCAN relaxation in our DFT code, 128 runs (154 atoms): 116 to 854 s each on 16 vCPUs (AMD EPYC, Intel Xeon).", "HSE06 single point in our DFT code, 4 runs (154 atoms): 492 to 603 s each on 16 vCPUs (AMD EPYC)."]}